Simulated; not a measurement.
{"material": "amorphous Ge₄₁S₅₉", "family": "selector and phase-change alloys", "design": {"base": "Ge", "second": "S", "second_percent": 59, "third": null, "third_percent": 0, "fourth": null, "fourth_percent": 0}, "nominal_atomic_percent": {"Ge": 41.0, "S": 59.0}, "method": "One cell of this glass, which learned potentials quenched from the melt and DFT then relaxed. One cell's values scatter about the glass's. The melts were cooled under a load, which was chosen to bring six trial glasses near their measured densities. So fast a quench leaves more disorder than a real glass has, and the composition may really crystallise or unmix. VASP then calculated the cells in r²SCAN+rVV10 at one k-point, without spin. A cell counts as relaxed if no force is over 0.15 eV/Å. A learned potential proposes how the ions follow a strain or a field, and directions in which it slides are pinned. That can leave one cell's modulus a fifth too high. The moduli are Voigt's averages, an upper bound. Neighbours are counted within 0.4 Å of the sum of their covalent radii but not across four-membered rings, and their means are over the atoms. The mean bond length averages each kind of bond's median. The formation energy is from the elements' crystals and molecules, whose runs had their own cutoff and k-meshes, with no correction. The electrons' responses are plain r²SCAN's. The spectrum is of independent electrons on a finer mesh, with the empty bands raised by HSE06's shift. Tauc's line is fitted where α is 100,000 to 400,000 per cm. The index is at 1550 nm, from that spectrum alone. The index leaves out the defects' absorption, below the Tauc gap or under 0.25 eV in r²SCAN. A nearly gapless cell's index can be a fifth from the others'.", "check_against_measurements": {"summary": "Against measurements on chalcogenide films and glasses, this method's mean error, and its root-mean-square error in a change, were: density 3% low and 4% (32 cases, and 1 with no value); Young's modulus 14% low and 20% (32 cases); index 7% high and 11% (18 cases); dielectric constant κ 4% high and 24% (8 cases, and 2 with no value); Tauc gap 22% low and 29% (27 cases). Over amorphous materials of all sorts, they were 1% high and 2% for 50 bond lengths, and 1% high and 13% for 53 coordination numbers. Between like materials the Tauc gap did no better than predicting no change. There were too few cases to judge dielectric constant κ. No formation energy or thermal conductivity was compared.", "properties": {"density": {"bar": "met", "least_change_taken_as_resolved": "10%"}, "Young's modulus": {"bar": "missed, with an error in a change of 20%, against a bar of 13% and 44% for predicting no change", "least_change_taken_as_resolved": "22%"}, "refractive index": {"bar": "missed, with an error in a change of 11%, against a bar of 3.5% and 22% for predicting no change", "least_change_taken_as_resolved": "13%"}, "mean bond length": {"bar": "missed, with an error in a change of 2.7% among films, against a bar of 2% and 22% for predicting no change", "least_change_taken_as_resolved": "4%"}, "mean coordination number": {"bar": "missed, with an error in a change of 13% (15% among films), against a bar of 10% and 69% for predicting no change", "least_change_taken_as_resolved": "17%"}}, "failed": {"Tauc gap, between like materials": "an error in a change of 29%, against a bar of 9% and 24% for predicting no change"}}, "atoms_in_the_cell": {"Ge": 41, "S": 59}, "density_g_per_cm3": 3.169, "youngs_modulus_gpa": 22.219, "mean_coordination": 2.72, "mean_bond_length_angstrom": 2.291, "formation_energy_ev_per_atom": -0.226, "bulk_modulus_gpa": 18.213, "shear_modulus_gpa": 8.567, "failures": [], "structure_from_the_learned_potential": {"cubic_cell_side_angstrom": 13.617, "positions_angstrom": {"Ge": [[3.614, 5.982, 7.419], [6.16, 2.263, 1.151], [6.201, 5.433, 9.749], [9.047, 9.563, 0.542], [3.47, 0.987, 7.903], [1.853, 1.153, 2.496], [3.563, 2.637, 10.842], [6.671, 4.653, 3.468], [12.466, 7.19, 11.255], [2.332, 9.603, 6.315], [8.977, 13.05, 7.96], [1.201, 6.294, 13.575], [12.31, 12.49, 10.096], [5.027, 9.825, 8.88], [11.71, 7.537, 1.015], [13.335, 4.949, 2.831], [8.847, 3.906, 6.555], [9.749, 1.848, 7.568], [6.343, 7.522, 0.932], [12.542, 11.438, 1.269], [12.678, 10.98, 6.714], [1.752, 12.874, 5.41], [9.582, 7.364, 8.706], [11.898, 3.099, 5.275], [0.524, 1.743, 12.049], [1.833, 9.356, 12.338], [7.153, 7.913, 11.216], [8.756, 2.102, 3.489], [3.275, 7.805, 3.147], [1.085, 4.967, 6.173], [8.182, 12.789, 1.741], [6.373, 1.17, 9.646], [1.941, 12.846, 0.059], [9.587, 10.433, 7.224], [7.808, 5.782, 7.831], [5.786, 8.742, 6.685], [4.123, 5.347, 2.511], [1.915, 11.59, 9.737], [7.823, 8.92, 4.073], [9.974, 1.64, 10.597], [10.232, 13.358, 13.317]], "S": [[6.872, 0.552, 2.913], [3.263, 11.232, 5.175], [0.225, 0.602, 0.679], [3.547, 13.392, 1.398], [3.378, 10.576, 11.39], [8.473, 7.36, 1.408], [11.589, 11.713, 12.621], [13.472, 3.242, 6.808], [3.702, 7.919, 5.538], [11.055, 9.385, 2.068], [10.413, 4.791, 5.218], [10.691, 1.828, 12.688], [1.866, 13.444, 11.567], [6.818, 6.771, 6.065], [3.762, 12.537, 8.613], [5.385, 2.19, 7.936], [11.736, 10.572, 8.75], [6.842, 10.359, 5.564], [2.438, 2.994, 12.685], [10.352, 13.396, 1.951], [4.198, 4.755, 10.48], [5.455, 8.561, 2.724], [1.367, 6.296, 7.881], [6.316, 9.094, 12.923], [7.645, 5.782, 11.515], [0.353, 12.734, 7.161], [2.078, 2.169, 9.202], [4.706, 3.159, 2.918], [2.744, 9.338, 8.476], [11.552, 6.42, 9.377], [10.919, 11.218, 5.437], [10.759, 7.531, 12.618], [0.575, 13.079, 3.59], [5.046, 1.086, 11.409], [0.07, 5.419, 11.888], [7.747, 10.685, 2.256], [8.028, 3.69, 1.81], [3.174, 4.427, 5.724], [0.251, 7.902, 1.15], [1.589, 4.669, 1.488], [8.733, 9.008, 10.064], [9.932, 13.038, 10.167], [0.131, 6.246, 4.561], [10.954, 1.178, 5.768], [1.246, 10.71, 0.551], [0.081, 9.07, 10.964], [11.418, 5.491, 1.821], [0.192, 9.244, 5.846], [12.812, 2.835, 3.251], [6.958, 12.795, 8.99], [7.982, 2.616, 10.289], [11.304, 2.551, 9.121], [7.197, 3.079, 5.179], [8.042, 12.915, 13.128], [5.292, 5.583, 0.535], [2.894, 1.128, 5.746], [2.956, 7.501, 12.936], [10.166, 8.196, 6.754], [5.309, 7.612, 9.982]]}}, "structure_relaxed_by_dft": {"cubic_cell_side_angstrom": 13.664, "positions_angstrom": {"Ge": [[3.508, 6.249, 7.381], [6.156, 2.36, 1.176], [6.425, 4.518, 10.129], [8.748, 9.644, 0.691], [3.482, 1.128, 7.94], [1.906, 1.237, 2.397], [3.515, 2.97, 10.838], [6.643, 4.725, 3.554], [12.429, 7.286, 11.36], [2.438, 9.756, 6.184], [8.891, 12.996, 7.994], [1.119, 6.415, 13.655], [12.426, 12.292, 10.123], [4.868, 9.969, 9.109], [11.627, 7.627, 1.027], [13.281, 5.004, 2.824], [8.913, 3.934, 6.691], [9.833, 1.749, 7.551], [6.125, 7.598, 0.885], [12.313, 11.306, 1.432], [12.809, 11.031, 6.634], [1.808, 13.061, 5.41], [9.512, 7.244, 8.853], [11.931, 3.064, 5.25], [0.613, 1.682, 12.042], [1.87, 9.417, 12.346], [7.004, 7.889, 11.092], [8.889, 2.286, 3.4], [3.112, 7.841, 3.054], [1.019, 5.043, 6.16], [8.151, 12.793, 1.737], [6.452, 1.302, 9.711], [2.014, 12.875, 0.03], [9.672, 10.441, 7.324], [7.679, 5.648, 8.123], [5.947, 8.941, 6.809], [4.016, 5.365, 2.508], [1.897, 11.74, 9.7], [8.694, 8.021, 5.045], [10.163, 1.302, 10.575], [10.312, 13.25, 13.368]], "S": [[7.021, 0.68, 2.9], [3.398, 11.478, 5.203], [0.291, 0.572, 0.633], [3.612, 13.501, 1.375], [3.43, 10.604, 11.279], [8.218, 7.474, 1.537], [11.565, 11.51, 12.766], [13.526, 3.245, 6.77], [3.743, 8.094, 5.388], [10.855, 9.342, 2.206], [10.471, 4.772, 5.264], [10.985, 1.57, 12.645], [2.099, 13.518, 11.595], [6.866, 6.807, 6.279], [3.744, 12.719, 8.587], [5.484, 2.199, 7.897], [12.033, 10.425, 8.672], [7.586, 10.057, 5.706], [2.403, 3.103, 12.726], [10.437, 13.22, 1.96], [4.169, 5.027, 10.331], [5.117, 8.755, 2.497], [1.229, 6.448, 7.825], [6.176, 9.075, 12.826], [7.622, 5.853, 11.639], [0.367, 12.827, 7.13], [2.072, 2.31, 9.214], [4.704, 3.2, 2.994], [2.623, 9.486, 8.38], [11.569, 6.455, 9.484], [10.957, 11.222, 5.468], [10.7, 7.743, 12.676], [0.638, 13.236, 3.581], [5.083, 1.469, 11.442], [13.613, 5.501, 12.017], [7.594, 10.839, 2.429], [7.97, 3.86, 1.812], [3.143, 4.591, 5.74], [0.13, 8.04, 1.152], [1.49, 4.745, 1.484], [8.74, 8.999, 10.092], [10.058, 12.73, 10.125], [0.004, 6.299, 4.559], [10.98, 1.116, 5.671], [1.375, 10.742, 0.483], [0.106, 9.104, 10.982], [11.38, 5.544, 1.778], [0.322, 9.481, 5.534], [12.821, 2.862, 3.196], [6.986, 12.887, 9.251], [8.257, 2.53, 10.333], [11.53, 2.173, 9.075], [7.363, 3.065, 5.17], [8.094, 13.036, 13.16], [5.185, 5.574, 0.541], [2.862, 1.308, 5.786], [2.924, 7.532, 12.976], [10.283, 8.059, 6.864], [5.364, 7.72, 9.617]]}}, "run_times": ["melt and quench on a learned NEP in LAMMPS, and an anneal on PET-MAD-S 1.6, 6 runs (100 atoms): 898 to 923 s each on 4 vCPUs (AMD EPYC).", "r²SCAN+rVV10 relaxation in VASP, 6 runs (100 atoms): 330 to 1,461 s each on 16 vCPUs (AMD EPYC, Intel Xeon).", "r²SCAN response to a field in VASP, 4 runs (100 atoms): 911 to 4,341 s each on 16 vCPUs (AMD EPYC, Intel Xeon).", "r²SCAN+rVV10 force constants in VASP, 4 runs (100 atoms): 446 to 691 s each on 16 vCPUs (AMD EPYC, Intel Xeon).", "r²SCAN+rVV10 elastic constants in VASP, 6 runs (100 atoms): 652 to 1,124 s each on 16 vCPUs (AMD EPYC, Intel Xeon).", "HSE06 levels in VASP, 4 runs (100 atoms): 106 to 166 s each on 16 vCPUs (AMD EPYC, Intel Xeon).", "r²SCAN optical spectrum in VASP, 4 runs (100 atoms): 377 to 471 s each on 16 vCPUs (Intel Xeon)."]}